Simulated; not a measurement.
{"defect": "H in place of O", "place": "9.9 Å from the electrode's outer plane at interface 1, in the monoclinic HfO₂", "stack": "monoclinic HfO₂(010) between TiN(001) electrodes", "series": ["H in place of O, in a stack of monoclinic HfO₂(010) between TiN(001) electrodes, by its depth", "Impurities in place of O in the middle of the oxide, in a stack of monoclinic HfO₂(010) between TiN(001) electrodes, by the element", "H in place of O in the middle of the oxide, for monoclinic HfO₂ between electrodes, by the electrode"], "model": "The clean cell has 288 atoms and an area of 107 Å², with sides of 10.6 and 10.7 Å. It repeats the electrode and the oxide with no vacuum, so it's a shorted capacitor with two interfaces, whose outer planes of metal are 21.5 Å apart. The electrode is 5 atomic planes of rock-salt TiN(001). It's strained by +2.5% and −3.0% in the plane, to fit the oxide, which has r²SCAN's lattice. The oxide has its exact formula, with no further oxygen for the electrode. From interface 1 to 2, its planes of 8 cations have 12, 12, 16, 16, 16, 16, 13 and 11 O atoms before, between and after them. The electrode has drawn O outwards, so that the oxide's outer layers are rebuilt and have O vacancies of their own. The learned potential PET-MAD annealed its faces from 2200 K, with springs that kept the electrode whole and the layers from mixing. r²SCAN took the lowest of 3 such stacks, tried 14 local disturbances on it (none of the last round lowered it by over 0.06 eV), and relaxed its atoms and period. It is one model, and a real interface has many structures. ", "method": "Plane-wave PAW DFT, with waves that fade out about a cutoff of 510 eV and end at 561, a shifted 2×2×1 k-mesh and 0.2 eV of Gaussian smearing, extrapolated to none. The meta-GGA r²SCAN and the screened hybrid HSE06 each relaxed all the atoms, and the meta-GGA LAK is a single point on r²SCAN's structures. Each functional's last run had a search for lower electronic states, and a free spin unless a note says otherwise. A hybrid gives the oxide the widest gap of these, and is the least suited to the metal. The learned potential PET-MAD relaxed 12 starts at this site. r²SCAN relaxed 1 of the resulting forms, and then the lowest with its ions moved as for a higher and a lower charge. HSE06 began from r²SCAN's lowest, from any near rival of another charge, and with those moves if a level lay near the Fermi level. Before r²SCAN's lowest form was chosen, another learned potential relaxed 64 distortions of the best so far, which gave no new form to try. The lattice is the clean stack's. Every formation energy includes r²SCAN's step to a 4×4×1 mesh, which is −0.02 eV. The oxide's band edges are its bulk's in the same functional, lined up by the potential at its inner atoms. The cell is neutral, so any charge on the defect comes from the electrodes, whose Fermi level sets it. Every value is for this cell's 9.4 × 10¹³ defects per cm², with no correction to a lone defect. Inside the oxide that density favours smaller charges, lowers a positive defect's levels and raises a negative one's. No value has vibrations or temperature.", "known_errors": "Against 10 measured barriers for electrons, in stacks with stoichiometric interfaces, HSE06 was 1.34 eV off on average (42% of their size), mostly too low. That failed our check, as it did no better between like cases than predicting no change. Against 8 measured barriers for electrons, in stacks with oxidised interfaces, HSE06 was 0.80 eV off on average (25% of their size), mostly too low. That failed our check, as it did no better between like cases than predicting no change. A defect's shift of the barrier had the measured sign in 9 of 9 cases in HSE06, as a median over sites, though 7 of those medians were under 0.1 eV. No formation energy or size of a shift was checked. Where this model's barriers differ from a real gate's, a defect inside the oxide can take another charge there, and its energy differs by about its charge times that. In r²SCAN, doubling the cell's area (at one k-point) lowered the formation energies of charged defects inside the oxide by 0.07 to 0.21 eV in HfO₂ (four cases, averaging 3.5% of their mean size) and by 0.4 to 0.5 eV in SiO₂ (three, 23%). It moved two in amorphous Al₂O₃ by −0.1 and +0.7 eV, the second of which had rebuilt the small cell's glass, and two at an interface by up to 0.06 eV. A harder search, from other random starts, agreed within 0.02 eV in 22 of 23 sampled cases, and lowered one O vacancy in a glass by 1.4 eV (23%). Both used only PET-MAD. Further starts from another learned potential lowered 5 of 50 cases by over 0.1 eV, by a median of 0.4 eV (19%) and up to 4.8, and the method says whether this case had those. No search annealed, so a lower form can still be missed, above all in a glass.", "notes": ["The clean oxide has filled states of its own in its gap, 0.6 eV under the Fermi level in r²SCAN."], "conventions": "A formation energy exchanges atoms with H₂ molecules and O₂ molecules. Edges and peaks count from the Fermi level, and the near atoms' places from the defect, with z rising through the oxide from interface 1 to 2. The barrier runs from the Fermi level to the oxide's conduction edge, and HSE06's is for its own relaxed stack. The bands' shift fades towards a far electrode because the two are shorted. A peak is one in the density of Kohn–Sham states on the oxide's atoms near the defect, between −5 and +2.8 eV, and isn't a charge transition level. An orbital of both spins that lay wholly on those atoms would count as two states. The defect's charge state counts from the clean site, and is inferred from the count of electrons, the spin and the electrode's gain of Bader electrons, where those agree. Other charge states are given if they were found within 0.7 eV in r²SCAN, or 0.35 in HSE06. The electrode's gain is a tenth to four fifths of the charge, since the oxide's polarisation offsets part of it, and its outer layer can take part.", "the_site_in_the_clean_stack_in_r²SCAN": [{"atom": "O198", "bonds_angstrom": ["Hf 2.02", "Hf 2.04", "Hf 2.13"], "bader_charge": -1.34}], "formation_energy_eV": {"HSE06": 5.72, "LAK": 5.89, "r²SCAN": 5.85}, "inferred_charge_state": {"HSE06": "+1", "LAK": "+1", "r²SCAN": "+1"}, "agreement_of_the_functionals": {"formation_energy": "the same sign in all, with a spread of 0.17 eV, or 3% of its mean size"}, "relaxed_structure": {"HSE06": {"bonds_angstrom": {"H289": {"Hf206": 2.1, "Hf182": 2.13, "Hf202": 2.2}}, "largest_move_of_a_host_atom_angstrom": {"within 5 Å": 0.14, "beyond": 0.07}, "near_atoms_angstrom": {"H289": [0.0, 0.0, 0.0], "Hf206": [-0.05, -1.76, 1.14], "Hf182": [-1.0, 1.12, -1.5], "Hf202": [1.74, 1.13, 0.72], "O192": [0.45, 2.36, -0.42], "O210": [1.62, -0.62, 1.73], "O186": [-2.62, 0.01, -0.72], "O185": [2.6, 0.09, -0.83], "O174": [-0.97, -0.63, -2.48], "O222": [-0.99, -0.59, 2.49], "O189": [1.3, -2.5, -0.46], "O194": [-1.33, -2.56, -0.38], "O218": [0.31, 1.96, 2.18], "O196": [-2.19, 2.5, -0.36], "O170": [0.32, 1.92, -2.91], "Hf177": [2.59, -1.61, -2.0], "Hf208": [-0.93, 3.37, 1.11]}}, "r²SCAN": {"bonds_angstrom": {"H289": {"Hf206": 2.09, "Hf182": 2.12, "Hf202": 2.2}}, "largest_move_of_a_host_atom_angstrom": {"within 5 Å": 0.15, "beyond": 0.06}}}, "electrons": {"HSE06": {"oxide_edges_nearest_the_defect_in_the_clean_stack_eV": {"valence": -4.62}, "those_edges_as_the_layer_of_defects_shifts_them_eV": {"valence": -4.97, "conduction": 0.71}, "peaks_that_it_adds_in_that_gap": "none found", "bader_electrons_gained_by_the_electrode": 0.46, "bader_charges": {"H289": -0.64, "Hf206": 2.71, "Hf182": 2.72, "Hf202": 2.73}, "their_changes_from_the_clean_stack": {"Hf206": -0.06, "Hf182": -0.04, "Hf202": -0.04}, "spin_on_the_near_atoms_muB": 0.0, "shift_of_the_oxide's_bands_eV_by_distance_from_that_interface": {"5 Å": -0.19, "8 Å": -0.31, "12 Å": -0.34, "15 Å": -0.26, "17 Å": -0.17}}, "LAK": {"oxide_edges_nearest_the_defect_in_the_clean_stack_eV": {"valence": -3.95}, "those_edges_as_the_layer_of_defects_shifts_them_eV": {"valence": -4.29, "conduction": 0.52}, "peaks_that_it_adds_in_that_gap": "none found", "bader_electrons_gained_by_the_electrode": 0.44, "bader_charges": {"H289": -0.66, "Hf206": 2.72, "Hf182": 2.73, "Hf202": 2.74}, "their_changes_from_the_clean_stack": {"Hf206": -0.05, "Hf182": -0.04, "Hf202": -0.04}, "spin_on_the_near_atoms_muB": 0.0, "shift_of_the_oxide's_bands_eV_by_distance_from_that_interface": {"5 Å": -0.18, "8 Å": -0.3, "12 Å": -0.33, "15 Å": -0.26, "17 Å": -0.17}}, "r²SCAN": {"oxide_edges_nearest_the_defect_in_the_clean_stack_eV": {"valence": -3.8}, "those_edges_as_the_layer_of_defects_shifts_them_eV": {"valence": -4.13, "conduction": 0.46}, "peaks_that_it_adds_in_that_gap": "none found", "bader_electrons_gained_by_the_electrode": 0.43, "bader_charges": {"H289": -0.64, "Hf206": 2.67, "Hf182": 2.68, "Hf202": 2.69}, "their_changes_from_the_clean_stack": {"Hf206": -0.06, "Hf182": -0.04, "Hf202": -0.04}, "spin_on_the_near_atoms_muB": 0.0, "shift_of_the_oxide's_bands_eV_by_distance_from_that_interface": {"5 Å": -0.18, "8 Å": -0.29, "12 Å": -0.32, "15 Å": -0.25, "17 Å": -0.17}}}, "run_times": ["search of the defect's forms with the learned potential PET-MAD (288 atoms): 159 s on 16 vCPUs (AMD EPYC).", "relaxation with r²SCAN (288 atoms): 193 s on 16 vCPUs (AMD EPYC).", "single point with r²SCAN, 4 runs (288 atoms): 371 to 2,663 s each on 32 vCPUs (AMD EPYC, AMD EPYC 9755, Intel Xeon).", "relaxation with r²SCAN, 3 runs (288 atoms): 1,272 to 3,664 s each on 32 vCPUs (AMD EPYC 9755, Intel Xeon).", "relaxations with a learned potential, and not DFT (288 atoms): 12 s on one shared H100.", "single point with HSE06, 2 runs (288 atoms): 215 to 234 s each on one H200.", "relaxation with HSE06 (288 atoms): 38 s on one H200.", "relaxation with HSE06 (288 atoms): 1,344 s on 60 vCPUs (AMD EPYC).", "single point with HSE06 (288 atoms): 302 s on one H100.", "single point with LAK, 2 runs (288 atoms): 1,003 to 1,287 s each on 32 vCPUs (Intel Xeon)."]}